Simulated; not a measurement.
{"formula": "SnIrO4", "space_group": "Cmmm", "property": "altermagnetism and spin splitting", "method": {"name": "r²SCAN", "program": "dft", "known_error": "Its classing of a given order agreed with a second analysis for all 137 antiferromagnets in our tests, so it is as sure as the calculated order and structure."}, "notes": ["These values belong to the calculated collinear order, which may well not be the real one, and another order would have others.", "The values leave out spin–orbit coupling.", "The remaining notes are on the crystal's structure and ground state.", "Without a U, r²SCAN can turn an insulating oxide or halide with moments into a metal.", "The magnetic orders were compared without spin–orbit coupling, which is strong on Ir, and can change which is lowest.", "r²SCAN can give a metal moments that are too large, or that the real one lacks, and can choose the wrong order."], "structure": {"cell": {"a": 6.565, "b": 6.562, "c": 3.196}, "sites": [["Sn", "2a", 0, 0, 0], ["Ir", "2c", 0.5, 0, 0.5], ["O", "4g", 0.3161, 0, 0], ["O", "4j", 0, 0.1966, 0.5]], "relaxed_in": "r²SCAN", "starting_structure": "a calculated one from the Open Quantum Materials Database"}, "values": {"is_altermagnet": false, "largest_spin_moment_within_a_sphere_μB": 0.42}, "ground_state": {"method": "r²SCAN", "program": "dft", "energy_above_hull_meV_per_atom": 94, "magnetic_order": "antiferromagnetic"}, "notes_on_the_results": {"notes": ["In the calculated order, spins are parallel out to 3.20 Å, and opposed in half of the Ir–Ir pairs at 4.64 Å and in half at 5.63 Å. The real crystal's pattern can be another.", "It isn't an altermagnet, since a translation takes one spin's atoms to the other's, which makes the two spins' bands the same at every k-point. None of the orders that were searched is one.", "The remaining notes are on the crystal's structure and ground state.", "Spin–orbit coupling takes the ground state's density of states at the Fermi level from 0.14 to 0.25 per eV per atom."]}}